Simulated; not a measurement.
{"formula": "RbGd2CuS4", "space_group": "Cmcm", "property": "surface energy and band edges", "of": {"face": "(0 0 1)", "termination": "half a plane of RbCuS, with S at 1.93 Å beneath it as cut"}, "method": {"name": "r²SCAN on a slab, with HSE06 for the band edges that are marked so", "program": "dft", "known_error": "Magnets with a gap are untested, and on ten faces of other crystals ionisation energies were on average 0.8 eV too low in r²SCAN and 0.4 eV off in HSE06, and up to 1.7 and 1.1 too low."}, "notes": ["The slab was started in the crystal's magnetic order, and no other was tried at the face.", "The band edges are the crystal's own, and leave out the face's states in the gap.", "The moments are sizes, for each element's outermost atoms, however deep those lie. Each is within a sphere whose radius is about 0.4 of its atom's shortest bond, so a change in that bond at the face changes the value by that alone.", "The cut leaves half of one plane on each side, and a face that ends in a whole plane can have very different values.", "The cut breaks 10.8 Rb–S (3.34 to 3.75 Å), 3.6 Cu–S (2.33 Å) and 3.6 Gd–S (2.73 Å) bonds per nm², besides 7.2 Gd–Cu (3.32 Å) contacts, for the two new faces together.", "The slab's atoms weren't shaken in DFT, so any distortion that orders the orbitals at the face may have been missed. In our tests with a U on six faces whose ions have a choice of orbitals, shaking lowered two surface energies, by 12 and 23%.", "The slab is bare and stoichiometric. A learned potential (PET-OMat, with Tb for Gd) chose its cut and starting positions, from which r²SCAN relaxed it, with its middle held. A reconstruction may have been missed.", "The remaining notes are on the crystal's structure and ground state.", "The gap in r²SCAN is typically 20 to 30% too narrow, by our tests.", "r²SCAN can choose the wrong magnetic order, or give one to a crystal that really has none."], "values": {"surface_energy_J_per_m2": 0.55, "ionisation_energy_eV": 4.43, "electron_affinity_eV": 3.19, "ionisation_energy_hse06_eV": 5.06, "electron_affinity_hse06_eV": 3.1, "gap_at_face_eV": 0.77, "filled_surface_states_above_valence_top_eV": 0.48, "tensile_surface_stress_averaged_over_directions_N_per_m": 0.3, "outer_atoms_move_out_from_slab_middle_A": {"Cu": -0.27, "S": 0.05, "Rb": -0.18}, "moment_within_spheres_of_topmost_atoms_μB": {"Gd": 6.95}, "their_moment_within_spheres_in_the_crystal_μB": {"Gd": 6.95}}, "structure": {"cell": {"a": 4.009, "b": 13.836, "c": 13.821}, "sites": [["Rb", "4c", 0, 0.1062, 0.25], ["Gd", "8f", 0, 0.3656, 0.0613], ["Cu", "4c", 0, 0.8339, 0.25], ["S", "4a", 0, 0, 0], ["S", "4c", 0, 0.423, 0.25], ["S", "8f", 0, 0.2601, 0.6103]], "relaxed_in": "r²SCAN", "starting_structure": "a measured one from the Crystallography Open Database", "slab": {"atoms": 64, "thickness_A": 27.6, "surface_cell": {"a": 4.01, "b": 13.84, "gamma": 90.0}}}, "ground_state": {"method": "r²SCAN", "program": "dft", "energy_above_hull_meV_per_atom": 0, "magnetic_order": "antiferromagnetic"}, "notes_on_the_results": {"notes": ["Another cut of this face gives 0.52 J/m², as the mean of its two sides."]}, "run_times": {"this_property": ["The learned potential PET-OMat, first guess at the structure, which DFT may not use (16 atoms): 21 s on 4 vCPUs (Intel Xeon).", "The learned potential PET-OMat, screening and relaxations of candidate slabs, 3 runs (at most 96 atoms): from 36 s (1 face) to 5.1 min (14 faces) on 16 vCPUs, summing to 6.4 min.", "r²SCAN single point, 10 runs (spin-polarised, cell with vacuum): from 26 s (96 atoms, 1 k-point) to 3.2 min (144 atoms, 4 k-points) on 16 vCPUs (AMD EPYC), summing to 14 min.", "r²SCAN single point, 3 runs (16 atoms, spin-polarised): from 27 s (9 k-points, cell with vacuum) to 39 s (48 k-points) on 4 vCPUs (AMD EPYC), summing to 1.7 min.", "r²SCAN single point, 3 runs (spin-polarised): from 67 s (16 atoms, 30 k-points) to 12 min (32 atoms, 63 k-points) on 4 vCPUs, summing to 15 min.", "r²SCAN single point (64 atoms, 6 k-points, spin-polarised, cell with vacuum): 1.8 min on 16 vCPUs (AMD EPYC).", "r²SCAN relaxation in a fixed cell, 6 runs (spin-polarised, cell with vacuum): from 24 s (16 atoms, 16 k-points, 5 steps) to 5.4 min (64 atoms, 12 k-points, 5 steps) on 16 vCPUs (AMD EPYC), summing to 15 min.", "r²SCAN relaxation in a fixed cell (144 atoms, 4 k-points, spin-polarised, cell with vacuum, 7 steps): 7.8 min on 32 vCPUs (AMD EPYC).", "r²SCAN single point with band energies, 4 runs (spin-polarised, cell with vacuum): from 92 s (32 atoms, 15 k-points, bands at 32 k-points) to 13 min (144 atoms, 4 k-points, bands at 12 k-points) on 16 vCPUs (AMD EPYC), summing to 26 min.", "r²SCAN single point with band energies (16 atoms, 24 k-points, bands at 1 k-point, spin-polarised): 28 s on 4 vCPUs (AMD EPYC).", "HSE06 single point, 5 runs (spin-polarised): from 40 s (16 atoms, 24 k-points) to 3.8 min (32 atoms, 8 k-points, cell with vacuum) on 16 vCPUs (AMD EPYC), summing to 13 min.", "r²SCAN relaxation in a fixed cell (64 atoms, 4 k-points, spin-polarised, cell with vacuum, 5 steps): 2.0 min on 16 vCPUs (AMD EPYC).", "Together these used 26 vCPU-hours.", "These runs were for 4 cuts of its faces together."]}}